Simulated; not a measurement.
{"formula": "MnZrS3", "space_group": "P2_1/m", "property": "lattice thermal conductivity", "of": {"temperature_K": 300}, "method": {"name": "the phonons' Boltzmann equation with three-phonon, four-phonon and isotope scattering but none by spins, and wave-like tunnelling between branches, on forces from r²SCAN", "program": "The DFT code, phono3py 4.13 and FourPhonon 1.3, with our own scripts for the force constants", "known_error": "In our test of r²SCAN near 300 K on 44 crystals that are bonded in three dimensions, it lay typically 13% above single crystals' measured values and 50% above polycrystals', and one in ten was off by a factor of 2. None of those was a metal or a magnet, or held hydrogen."}, "notes": ["The crystal is taken as perfectly ordered, and any mixing of its elements on one kind of site, as in a solid solution, would usually lower the conductivity, and greatly if their masses differ widely.", "The conductivity is a mean over directions, for the perfect lattice as it is at 0 K, whether or not that survives to this temperature.", "The force constants were fitted to the forces in 70 randomly displaced supercells, with Born charges found by perturbation theory with PBEsol+U, on the crystal as relaxed in that, with a U of 3.9 eV on Mn.", "The forces are those of the antiferromagnetic state that was calculated, at 0 K. Heat that the spins carry is left out, and so is their scattering of phonons. That scattering would lower the lattice's part, above all where the spins are disordered. In our test at 300 K, MnF₂, MnO and MnTe, and NiO and Fe₂O₃ with a U, came out at 0.7 to 1.4 times their measured conductivities, but Cr₂O₃ at 3.4 times.", "The strongest bonds set the cubic forces' share, which says little of a loosely held atom.", "The carriers' medians are weighted by the heat that each mode carries, and that of the free path needn't be the product of the other two. These medians follow whichever modes still carry the heat, so more scattering can raise them.", "Branches are counted from the lowest at each wavevector.", "The phonons' mesh has 1,071 wavevectors, and a listed mode's share of the heat is that of all its equivalent wavevectors together. The modes nearest Γ also stand for the longer waves that the mesh misses, so their shares, and those of the lowest frequencies, depend on the mesh.", "Tunnelling between branches is in the conductivity, and is left out of the shares of the heat and of the medians.", "An element's sites are numbered in the order in which the structure lists them.", "The heat capacity and the diffusivity too are the vibrations' alone.", "Wavevectors q are in the reciprocal axes of the conventional cell.", "The remaining notes are on the crystal's structure and ground state.", "r²SCAN can choose the wrong magnetic order, or give one to a crystal that really has none."], "caution": "The crystal's structure or ground state is in some doubt; see the notes after the results.", "structure": {"cell": {"a": 7.196, "b": 3.608, "c": 7.27, "beta": 95.43}, "sites": [["Mn", "2e", 0.1321, 0.25, 0.1737], ["Zr", "2e", 0.6193, 0.25, 0.2649], ["S", "2e", 0.1161, 0.25, 0.8229], ["S", "2e", 0.32, 0.25, 0.4756], ["S", "2e", 0.6209, 0.25, 0.8861]], "relaxed_in": "r²SCAN", "starting_structure": "a calculated one from the Alexandria database"}, "values": {"conductivity_W_per_m_K": 3.9, "conductivity_by_axis_W_per_m_K": {"a": 2.8, "b": 4.9, "c": 4.2}, "principal_conductivities_W_per_m_K": [2.6, 4.3, 4.9], "isotopically_pure_conductivity_W_per_m_K": 4.0, "conductivity_in_100_nm_grains_W_per_m_K": 2.8, "conductivity_by_axis_within_one_100_nm_grain_W_per_m_K": {"a": 1.7, "b": 3.7, "c": 3.0}, "frequency_below_which_heat_is_carried_in_100_nm_grains_cm-1": {"50%": 81, "90%": 200}, "percent_of_heat_by_the_lowest_three_branches_in_100_nm_grains": 61, "lattice_thermal_diffusivity_mm2_per_s": 2.0, "isochoric_heat_capacity_MJ_per_m3_K": 2.0, "heat_carriers": {"median_free_path_nm": 27, "median_speed_km_per_s": 3.0, "median_lifetime_ps": 8.1, "percent_of_heat_capacity_that_carries_half_the_heat": 0.82}, "frequency_below_which_heat_is_carried_cm-1": {"50%": 60, "90%": 171}, "percent_of_heat_by_frequency_cm-1": {"0 to 25": 11, "25 to 50": 26, "50 to 75": 23, "75 to 100": 12, "100 to 125": 6, "125 to 150": 7, "150 to 175": 5, "175 to 200": 3, "200 to 225": 1, "225 to 250": 1, "over 250": 4}, "percent_of_heat_by_branch": {"1": 22, "2": 25, "3": 25, "4": 3, "5": 1, "6": 2, "7 to 30": 22}, "modes_that_carry_the_most_heat": [{"branch": 3, "at": "q = (0, 1/17, 0)", "equivalent_wavevectors": 2, "frequency_cm-1": 35, "speed_km_per_s": 6.4, "lifetime_ps": 34, "percent_of_heat": 2.7}, {"branch": 1, "at": "q = (1/9, 0, 0)", "equivalent_wavevectors": 2, "frequency_cm-1": 15, "speed_km_per_s": 2.9, "lifetime_ps": 180, "percent_of_heat": 2.6}, {"branch": 2, "at": "q = (1/9, 1/17, 0)", "equivalent_wavevectors": 4, "frequency_cm-1": 26, "speed_km_per_s": 3.4, "lifetime_ps": 68, "percent_of_heat": 2.6}, {"branch": 3, "at": "q = (1/9, 0, 0)", "equivalent_wavevectors": 2, "frequency_cm-1": 29, "speed_km_per_s": 5.5, "lifetime_ps": 44, "percent_of_heat": 2.4}, {"branch": 3, "at": "q = (0, 1/17, 1/7)", "equivalent_wavevectors": 4, "frequency_cm-1": 53, "speed_km_per_s": 6.0, "lifetime_ps": 18, "percent_of_heat": 2.4}, {"branch": 1, "at": "q = (1/9, 1/17, 0)", "equivalent_wavevectors": 4, "frequency_cm-1": 23, "speed_km_per_s": 3.2, "lifetime_ps": 62, "percent_of_heat": 2.1}, {"branch": 3, "at": "q = (0, 0, 1/7)", "equivalent_wavevectors": 2, "frequency_cm-1": 41, "speed_km_per_s": 6.3, "lifetime_ps": 22, "percent_of_heat": 2.1}, {"branch": 2, "at": "q = (0, 0, 1/7)", "equivalent_wavevectors": 2, "frequency_cm-1": 22, "speed_km_per_s": 3.3, "lifetime_ps": 68, "percent_of_heat": 1.8}], "heat_capacity_weighted_anharmonic_linewidth_percent_of_frequency": 2.2, "cubic_forces_at_classical_thermal_displacements_percent_of_harmonic": 16, "four_phonon_percent_of_heat_carrying_phonons_scattering": 6, "tunnelling_percent_of_conductivity": 7}, "ground_state": {"method": "r²SCAN", "program": "dft", "energy_above_hull_meV_per_atom": 63, "magnetic_order": "antiferromagnetic"}, "notes_on_the_results": {"notes": ["The direction of the lowest principal value lies 14° from the normal to b and c.", "The conductivity would be 6% higher without four-phonon scattering, and unchanged in the relaxation-time approximation.", "Our own correction for the longest sound waves, which phono3py's mesh samples poorly, gives 12% of the conductivity.", "The grains' walls are taken to scatter every phonon. The conductivity in grains includes 0.27 W/(m K) of tunnelling, which was calculated again with the walls' scattering added to the modes' widths. The values by axis within one grain include tunnelling.", "Tunnelling isn't calculated again for the mean values without four-phonon scattering and with one isotope of each element, but is held at 0.27 W/(m K).", "By the fitted force constants, the lowest optical mode at Γ is 93 cm⁻¹, moving the atoms mostly along b, with 83% of its kinetic energy on Mn; and the lowest mode of the waves that double the cell, at q = (1/2, 0, 0), is 49 cm⁻¹, moving the atoms mostly along c, with 41% of its kinetic energy on Zr, 38% on S (15% on S3 and 12% on S2) and 21% on Mn. A mode can be low because its atoms are heavy, so these shares needn't show which atom is held most loosely.", "A separate calculation of its harmonic spectrum, by frozen waves, found no imaginary mode at its own wavevectors.", "The remaining notes are on the crystal's structure and ground state.", "Without a U, the gap in r²SCAN of a compound with moments on an open d shell can be several times too narrow."]}, "run_times": {"this_property": ["Drawing of randomly displaced supercells: 2 s on 4 vCPUs (AMD EPYC).", "r²SCAN single point, 74 runs (spin-polarised): from 18 s (60 atoms, 2×2×2 k-mesh) to 2.0 min (100 atoms, 18 k-points) on 16 vCPUs, summing to 56 min.", "PBEsol+U single point (20 atoms, 30 k-points, spin-polarised): 16 s on 4 vCPUs (AMD EPYC).", "PBEsol+U single point, 2 runs (20 atoms, spin-polarised): 13 s (108 k-points) and 17 s (128 k-points) on 16 vCPUs (AMD EPYC).", "PBEsol+U relaxation (20 atoms, 56 k-points, spin-polarised, 5 steps): 10 s on 16 vCPUs (AMD EPYC).", "PBEsol+U single point with band energies, 3 runs (20 atoms, 108 k-points, spin-polarised): from 12 s (bands at 20 k-points) to 29 s (bands at 133 k-points) on 16 vCPUs (AMD EPYC), summing to 55 s.", "PBEsol+U DFPT permittivity and Born charges with their ground state (20 atoms, 108 k-points, further k-points of its own for the field's response, spin-polarised): 98 s on 16 vCPUs (AMD EPYC).", "phono3py and FourPhonon, phonon Boltzmann transport with three-phonon scattering and randomly sampled four-phonon processes, after a fit of force constants to given forces (10 atoms, 1,071 three-phonon q-points): 4.2 min on 16 vCPUs (Intel Xeon).", "Together these used 17 vCPU-hours."]}}